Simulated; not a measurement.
{"material": "amorphous Ge₂₃Se₇₇", "nominal_atomic_percent": {"Ge": 23.0, "Se": 77.0}, "how_its_cells_were_made": "A learned potential (a NEP) cooled 6 melts of about 100 atoms (starting temperature 1200 K) at 0.7 K/ps, under 0.3 GPa, and another, PET-MAD, annealed them. VASP, in r²SCAN+rVV10 without spin, then relaxed each glass's atoms and volume at 0 K. The melts were cooled under a load, which was chosen to bring six trial glasses near their measured densities. So fast a quench leaves more disorder than a real glass has, and the composition may really crystallise or unmix.", "cells": 6, "density": {"method": "The volume that VASP's r²SCAN+rVV10 gave after the learned potential's quench.", "known_error": "It was about 4% under the measured density in 32 chalcogenide glasses and films.", "g_per_cm3": 4.18}, "thermal_conductivity": {"method": "Calculated by the harmonic theory of Allen and Feldman, in r²SCAN+rVV10 without spin, by our plane-wave PAW DFT code. That relaxed each cell's atoms again at its volume, to 0.003 eV/Å, and found its force constants by perturbation theory, at 300 eV and Γ. They were interpolated to 4×4×4 wavevectors, with the long-ranged forces of the Born charges. A mode's diffusivity sums its couplings to the others by the heat flux, and we gave that sum's delta function a Gaussian's standard deviation of 0.38 to 0.39 meV, which is four spacings of the lower half of the modes. The modes have Bose–Einstein statistics, and the structure is frozen at every temperature. Anharmonicity, the long free paths of sound waves, any electrons' heat and a film's interfaces are left out.", "known_error": "It usually reads low, and it failed its check on changes. For about 35 chalcogenide glasses and films at room temperature, it gave a median of about 0.75 of the measured value, and 0.6 to 1.15 for eight in ten. Most bulk selenides read about 0.7, as did Ge₂Sb₂Te₅, the best-measured film, while one laboratory's films and two Te-rich glasses mostly read high. It followed the changes among bulk Ge–Ga–Se glasses, but among like tellurides it did worse than assuming none. Other temperatures are unchecked, and many such glasses soften or crystallise below 600 K.", "numerical_tests": "In tests on about ten chalcogenide cells, another k-point moved the value at 300 K by up to 4%, and the recommended 500 eV by about 1% at most. Leaving out the Born charges' forces lowered it by 2 to 6%. VASP's force constants, with our own sum, gave 7% more in one cell. Twice the atoms moved GeSe₂'s by −1 ± 3%.", "cautions": ["Some of these results are doubtful; see the notes after them."], "at_300_k_w_per_m_k": 0.141, "its_standard_error_over_the_cells": 0.005, "by_cell_at_300_k_w_per_m_k": {"1": 0.132, "2": 0.123, "3": 0.15, "4": 0.15, "5": 0.156, "6": 0.134}, "thermal_diffusivity_at_300_k_mm2_per_s": 0.111, "by_temperature_w_per_m_k": {"100 K": 0.126, "150 K": 0.134, "200 K": 0.138, "250 K": 0.139, "300 K": 0.141, "400 K": 0.142, "500 K": 0.142, "600 K": 0.143}, "notes_on_the_results": {"cautions": ["In cells 4 and 6, some interpolated modes away from Γ are imaginary, and are left out."]}}, "minimum_thermal_conductivity": {"method": "Cahill and Pohl's formula, for comparison, with the speeds of sound from Voigt's averages of VASP's r²SCAN+rVV10 elastic constants. For those a learned potential proposed how the ions follow a strain.", "known_error": "It reads high. For about 35 chalcogenides, the value at 300 K was a median 1.3 times the measured one, and 1.1 to 2.1 for eight in ten. Such cells' Young's moduli average about 14% under the measured ones, so the speeds are probably a little low.", "longitudinal_and_transverse_speeds_km_per_s": [2.1, 1.13], "at_300_k_w_per_m_k": 0.24, "at_high_temperature_w_per_m_k": 0.25}, "thermodynamics": {"method": "Our harmonic sums over the same r²SCAN+rVV10 modes of our DFT code, at constant volume.", "known_error": "They weren't checked against measurements. They leave out anharmonicity, expansion, the glass transition and the configurational entropy.", "heat_capacity_j_per_g_k": {"100 K": 0.218, "150 K": 0.262, "200 K": 0.284, "250 K": 0.296, "300 K": 0.304, "400 K": 0.311, "500 K": 0.315, "600 K": 0.317}, "vibrational_entropy_at_300_k_j_per_k_and_mole_of_atoms": 40.9, "zero_point_energy_mev_per_atom": 27.8}, "vibrations": {"method": "Our sums over the same harmonic r²SCAN+rVV10 modes and Allen–Feldman diffusivities of our DFT code, with the cells pooled. A participation ratio is 1 where all atoms share a mode's energy equally.", "known_error": "They weren't checked against measurements. In four cells of various glasses, VASP's wavenumbers agreed within about 5 cm⁻¹ (root mean square). So small a cell describes the lowest band poorly, and overstates a localised mode's participation ratio.", "columns": ["per cent of the modes", "their mean diffusivity in mm²/s", "per cent of the conductivity at 300 K", "their mean participation ratio at Γ", "per cent of the infrared intensity at Γ, by the Born charges of every cell"], "by_wavenumber_per_cm": {"0 to 20": [3.1, 0.422, 12.3, 0.44, 0.2], "20 to 40": [8.9, 0.277, 23.6, 0.46, 0.6], "40 to 60": [10.1, 0.206, 19.8, 0.46, 1.6], "60 to 80": [10.3, 0.154, 15.1, 0.44, 2.1], "80 to 100": [10.3, 0.113, 11.0, 0.41, 4.4], "100 to 120": [8.8, 0.075, 6.1, 0.38, 3.4], "120 to 140": [6.0, 0.051, 2.9, 0.28, 1.7], "140 to 160": [1.6, 0.014, 0.2, 0.16, 0.5], "160 to 180": [0.2, 0.005, 0.0, 0.06, 0.3], "180 to 200": [5.3, 0.012, 0.5, 0.11, 2.3], "200 to 220": [2.7, 0.006, 0.1, 0.07, 1.6], "220 to 240": [3.6, 0.008, 0.3, 0.07, 7.8], "240 to 260": [7.2, 0.034, 2.1, 0.17, 31.3], "260 to 280": [9.5, 0.039, 3.1, 0.21, 21.7], "280 to 300": [7.3, 0.032, 1.9, 0.18, 12.4], "300 to 320": [4.8, 0.022, 0.8, 0.12, 7.9], "320 to 340": [0.2, 0.007, 0.0, 0.07, 0.3]}}, "dielectric_response": {"method": "Perturbation theory in r²SCAN+rVV10 by our DFT code, on one shifted k-point, with the ions' part from the harmonic modes at Γ. One soft mode can dominate that part in a cell, so these are medians over every cell.", "known_error": "These weren't checked against measurements, and defect levels in a quenched cell's gap can inflate them. In 99 chalcogenide cells the electronic constant was a median 6% above that of a method in VASP, and the static one 9%. In cells 3 and 5, the program warned that the k-points may be too few for this response.", "electronic_dielectric_constant": 6.69, "static_dielectric_constant": 8.75, "mean_born_charges_e": {"Ge": 2.36, "Se": -0.7}}, "run_times": ["r²SCAN+rVV10 relaxation, perturbation theory with a field and Allen–Feldman sums in our DFT code, 6 runs (100 atoms): 1,089 to 1,257 s each on 16 vCPUs (AMD EPYC)."]}